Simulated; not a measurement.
{"formula": "Mg23Al30", "space_group": "R-3", "property": "surface energy and work function", "of": {"face": "(0 0 0 1)", "terminations": ["3 Al, with Mg at 0.75 Å beneath it as cut", "6 Mg, with 3 Al at 0.47 Å beneath it as cut"]}, "method": {"name": "r²SCAN on a slab", "program": "dft", "known_error": "In our r²SCAN tests, work functions were 0.2 eV too low on average and up to 0.7 (37 faces of 16 crystals), and five elements' mean surface energies within 21% of measurement; compounds' are untested."}, "notes": ["The surface stress is rough: in our test on one face of a metal, it went from 0.8 to 1.9 N/m with the mesh and the thickness.", "The slab's two sides differ, so its energy and stress are their means, and any pair of numbers is in the order of the terminations.", "The slab is bare and stoichiometric. A learned potential (PET-OMat) chose its cut and starting positions, from which r²SCAN relaxed it, with its middle held. A reconstruction may have been missed, and no other thickness was tried."], "values": {"mean_surface_energy_J_per_m2": 0.87, "work_function_eV": [3.95, 3.5], "mean_tensile_surface_stress_averaged_over_directions_N_per_m": 0.7, "outer_atoms_move_out_from_slab_middle_A": [{"Al": -0.28}, {"Mg": -0.19}]}, "structure": {"cell": {"a": 12.675, "c": 21.542}, "sites": [["Mg", "3a", 0, 0, 0], ["Mg", "6c", 0, 0, 0.1639], ["Mg", "6c", 0, 0, 0.4231], ["Mg", "18f", 0.0294, 0.2609, 0.8183], ["Mg", "18f", 0.0438, 0.2628, 0.3753], ["Mg", "18f", 0.0647, 0.5078, 0.6268], ["Al", "18f", 0.0171, 0.1324, 0.7014], ["Al", "18f", 0.0328, 0.2199, 0.2287], ["Al", "18f", 0.0364, 0.2655, 0.6041], ["Al", "18f", 0.0722, 0.221, 0.0961], ["Al", "18f", 0.0889, 0.8519, 0.5016]], "relaxed_in": "r²SCAN", "starting_structure": "a calculated one from the Materials Project", "slab": {"atoms": 106, "thickness_A": 14.4, "surface_cell": {"a": 12.68, "b": 12.68, "gamma": 120.0}}}, "ground_state": {"method": "r²SCAN", "program": "dft", "energy_above_hull_meV_per_atom": 1, "magnetic_order": "none"}, "notes_on_the_results": {"notes": ["The cut breaks 34.5 Mg–Al (2.96 to 3.30 Å), 13.7 Mg–Mg (3.09 to 3.53 Å) and 6.5 Al–Al (2.63 to 2.75 Å) bonds per nm², for the two new faces together.", "Another cut of this face gives 0.81 J/m², as the mean of its two sides."]}, "run_times": {"this_property": ["The learned potential PET-OMat, first guess at the structure, which DFT may not use (53 atoms): 11 s on 4 vCPUs (AMD EPYC).", "The learned potential PET-OMat, screening and relaxations of candidate slabs, 4 runs: from 72 s to 4.7 min (both of those: at most 112 atoms, 1 face) on 16 vCPUs, summing to 12 min.", "r²SCAN relaxation in a fixed cell, 6 runs (106 atoms, cell with vacuum): from 59 s (9 k-points, 4 steps) to 2.6 min (16 k-points, 4 steps) on 16 vCPUs (AMD EPYC), summing to 11 min.", "r²SCAN single point, 9 runs: from 34 s (53 atoms, 250 k-points) to 4.0 min (106 atoms, 36 k-points, cell with vacuum) on 16 vCPUs (AMD EPYC), summing to 21 min.", "Together these used 12 vCPU-hours.", "These runs were for 6 cuts of its faces together."]}}